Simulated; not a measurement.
{"formula": "Ca3Ga2P4", "space_group": "C2/c", "property": "point defect", "of": {"defect": "P on Ga's site"}, "method": {"name": "HSE06 supercell at one k-point, with the atoms held where r²SCAN left them after a search in PBEsol, and corrected for its size", "program": "VASP 6.6.1, with our DFT code for the band gap and the permittivities, and pydefect 0.10.1 for the correction", "known_error": "This sort of defect wasn't checked systematically, but donors' levels deeper than 0.1 eV were 0.3 eV from measured ones on average, and anion vacancies' 0.5 eV."}, "notes": ["Charges from +2 to −2 were calculated, in a supercell of 54 atoms whose images lie 9.9 Å apart. There, at one mean-value k-point, away from Γ, VASP relaxed 17 defect structures with PBEsol, and then, with r²SCAN, the best at each charge that the defect held. A relaxation stops, often at its first step in the second functional, once it is predicted to gain under 4 meV more in the first or 8 meV in the second, and that gain is counted. One that runs out of steps may have up to 50 meV left. The size correction (after Kumagai and Oba) uses a static permittivity of 15 to 24 by axis.", "Only the nearest neighbours are listed, so longer bonds may be left out.", "The remaining notes are on the crystal's structure and ground state.", "The gap in r²SCAN is typically 20 to 30% too narrow, by our tests."], "structure": {"cell": {"a": 12.619, "b": 9.851, "c": 6.454, "beta": 91.02}, "sites": [["Ca", "4e", 0, 0.1004, 0.25], ["Ca", "8f", 0.1215, 0.3728, 0.9759], ["Ga", "8f", 0.2026, 0.1213, 0.5918], ["P", "8f", 0.1141, 0.3279, 0.4785], ["P", "8f", 0.1539, 0.088, 0.9382]], "relaxed_in": "r²SCAN", "starting_structure": "a calculated one from the Materials Project"}, "values": {"host_band_gap_eV": 1.69, "stable_charges": [2, 0, -2], "transition_levels": [{"charges": "+2/0", "above_valence_band_eV": 0.51, "below_conduction_band_eV": 1.17}, {"charges": "0/-2", "above_valence_band_eV": 1.2, "below_conduction_band_eV": 0.48}]}, "ground_state": {"method": "r²SCAN", "program": "our DFT code", "energy_above_hull_meV_per_atom": 0, "magnetic_order": "none"}, "notes_on_the_results": {"notes": ["VASP then ran HSE06 on five of the defect's structures and on the perfect cell, with the atoms held. Those are the states that were stable in r²SCAN or might become so, and the hybrid hasn't tested any other charge. The valence-band top is the perfect cell's highest level, moved by r²SCAN's step from its k-point to the true top, and the gap of 1.7 eV is HSE06's by our DFT code.", "As the Fermi level rises through the gap, the defect's charge goes from +2 to 0, then −2. (+2/0) lies 0.51 eV above the valence-band top and 1.17 eV below the conduction-band bottom. It takes more than one electron at once (negative U), and there the charge +1 lies 0.11 eV higher. (0/−2) lies 1.20 eV above the valence-band top and 0.48 eV below the conduction-band bottom. It takes more than one electron at once (negative U), and there the charge −1 lies 0.18 eV higher.", "Counting from the valence-band top, the study from r²SCAN's energies, in the same gap, has (+2/0) at 0.44 eV; (0/−2) at 1.13 eV.", "At a charge of +2, it has 4 P at 2.18 to 2.22 Å, where Ga had 4 P at 2.35 to 2.43 Å. At a charge of 0, it has 3 P at 2.17 to 2.24 Å, where Ga had 4 P at 2.35 to 2.43 Å (of which 1 P is now 3.02 Å away), and lies 0.3 Å off the site. At a charge of −2, it has 2 P at 2.18 Å, where Ga had 4 P at 2.35 to 2.43 Å (of which 2 P are now 2.97 to 3.29 Å away), and lies 0.6 Å off the site."]}, "run_times": {"this_property": ["Our DFT code, r²SCAN single point (18 atoms, 24 k-points): 9 s on 4 vCPUs (AMD EPYC).", "Our DFT code, HSE06 single point with band energies (18 atoms, 50 k-points, bands at 3 k-points): 3.1 min on 32 vCPUs (AMD EPYC).", "Our DFT code, r²SCAN single point with band energies (18 atoms, 50 k-points, bands at 4 k-points): 15 s on 4 vCPUs (AMD EPYC).", "Our DFT code, r²SCAN DFPT Γ-point phonons, permittivity and Born charges with their ground state (18 atoms, 72 k-points, further k-points of its own for the field's response): 3.2 min on 16 vCPUs (AMD EPYC).", "pydefect, finite-size charge corrections, 20 runs: 2 to 3 s each on 4 vCPUs, summing to 45 s.", "Its runs, timed or not, include those on the perfect crystal, and the semilocal search for the defect's structures."]}}